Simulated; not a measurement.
{"formula": "La3SnTe2", "space_group": "Immm", "property": "relaxed structure and formation energy", "method": {"name": "r²SCAN+rVV10", "program": "dft", "known_error": "On compounds with a large volume per atom in our tests, it missed measured formation enthalpies by 0.06 eV per atom and volumes by 1.7% on average. Its competing phases and elements may have used any of our builds. Put on one zero, their energies agreed within 0.13 meV per atom in nine of ten, but about one magnetic run in fifty ended in another state."}, "notes": ["A learned potential took the relaxation's first steps, and DFT finished it. No distortion of lower symmetry was looked for, except any that an order of spins or orbitals brings, so the crystal may be unstable against one.", "The values with spin–orbit coupling rest on a further run, with no atom moved. All the others leave it out.", "The hull is built from a list of measured and predicted phases of these elements, in the same method. Most of those were relaxed by a learned potential and then loosely by DFT, which in a few left the potential's cell as it was.", "The states at the Fermi level are averaged over about 0.1 eV.", "A label such as La1 counts that element's sites, in the structure's order.", "The formation energy is relative to double hcp La, grey Sn and trigonal Te."], "values": {"formation_energy_eV_per_atom": -1.604, "energy_above_hull_meV_per_atom": 0, "cohesive_energy_eV_per_atom": 5.13, "band_gap_eV": 0.0, "states_at_fermi_level_per_eV_per_atom": 0.37, "unenhanced_sommerfeld_coefficient_mJ_per_K2_per_mol_of_atoms": 0.86, "density_g_per_cm3": 6.34, "volume_Å3_per_atom": 34.49, "magnetic_order": "none", "formation_energy_with_spin_orbit_eV_per_atom": -1.602, "band_gap_with_spin_orbit_eV": 0.0, "states_at_fermi_level_with_spin_orbit_per_eV_per_atom": 0.37, "dimensions_of_bonding": 3, "is_polar": false, "nearest_neighbours_Å": {"La–Sn": 3.21, "La–Te": 3.25}, "neighbours": {"La1": "2 Sn at 3.25 Å and 4 Te at 3.27 Å", "La2": "2 Sn at 3.21 Å and 4 Te (2 at 3.25 and 2 at 3.30 Å)", "Sn": "6 La (4 at 3.21 and 2 at 3.25 Å) [octahedron]", "Te": "6 La (2 at 3.25, 2 at 3.27 and 2 at 3.30 Å) [TeLa₆ octahedron]"}, "lowest_mixture_of_other_formulas": [{"formula": "La4SnTe3", "space_group": "I4/mmm", "share_of_atoms": 0.889, "formation_energy_eV_per_atom": -1.673, "structure_is_from": "Alexandria"}, {"formula": "LaSn", "space_group": "Cmcm", "share_of_atoms": 0.111, "formation_energy_eV_per_atom": -0.943, "structure_is_from": "the Materials Project"}], "energy_above_that_mixture_meV_per_atom": -12}, "structure": {"cell": {"a": 4.619, "b": 6.492, "c": 13.804}, "sites": [["La", "2a", 0, 0, 0], ["La", "4i", 0, 0, 0.3389], ["Sn", "2d", 0.5, 0, 0.5], ["Te", "4j", 0.5, 0, 0.168]], "relaxed_in": "r²SCAN+rVV10", "before_relaxation": {"source": "a calculated one from the Alexandria database", "space_group": "Immm", "cell": {"a": 4.637, "b": 6.512, "c": 13.804}, "sites": [["La", "2a", 0, 0, 0], ["La", "4i", 0, 0, 0.3382], ["Sn", "2d", 0.5, 0, 0.5], ["Te", "4j", 0.5, 0, 0.1678]]}}, "notes_on_the_results": {"notes": ["Through its 4 Te, La1 shares edges with 4 La, and corners with 12 La (La–Te–La 89 to 180°). Through its 4 Te, La2 shares edges with 5 La, and corners with 10 La (La–Te–La 89 to 180°). That count leaves out Sn.", "Another structure of this formula, one from Alexandria in space group C2/c, lies 1 meV per atom below the crystal, which counts as a tie, and has nearly the same volume.", "No lower state came from starting with parallel spins."]}, "run_times": {"relaxation_and_ground_state": ["The learned potential PET-MAD, first guess at the structure, which DFT may not use (6 atoms): 12 s on 4 vCPUs (AMD EPYC).", "r²SCAN+rVV10 single point, 5 runs (6 atoms): from 9 s (160 k-points, light settings) to 19 s (480 k-points) on 4 vCPUs (AMD EPYC), summing to 72 s.", "r²SCAN+rVV10 relaxation (6 atoms, 200 k-points, 6 steps): 11 s on 16 vCPUs (AMD EPYC).", "r²SCAN+rVV10 single point with band energies (6 atoms, 240 k-points, bands at 175 k-points): 11 s on 16 vCPUs (AMD EPYC).", "r²SCAN+rVV10 single point with density of states (6 atoms, 135 k-points, 1,080-point k-mesh for the density of states): 8 s on 16 vCPUs (AMD EPYC).", "r²SCAN+rVV10+SOC single point with density of states (6 atoms, 135 k-points, 1,080-point k-mesh for the density of states): 38 s on 16 vCPUs (AMD EPYC).", "Together these used 24 vCPU-minutes."]}}